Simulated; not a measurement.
{"material": "A free film of tetragonal (P4₂/nmc) HfO2 with (001) faces, 6 layers of cations thick, at its crystal's own lattice, with 2 × (O added as a peroxide) on each face of the cell", "series": ["A free film of tetragonal (P4₂/nmc) HfO2 with (001) faces, 6 layers of cations thick, at its crystal's own lattice, with both faces ended alike. What changes is the ending.", "A free film of HfO2 with faces that come from the fluorite cube's {100}, 6 layers of cations thick, at its crystal's own lattice, with 2 × (O added as a peroxide) on each face of the cell. What changes is the phase and its face.", "A free film of tetragonal (P4₂/nmc) HfO2 with (001) faces, 6 layers of cations thick, at its crystal's own lattice, with n × (O added as a peroxide) on each face of the cell. What changes is the number n.", "A free film of a compound in the phase tetragonal (P4₂/nmc) with (001) faces, 6 layers of cations thick, at its crystal's own lattice, with 2 × (O added as a peroxide) on each face of the cell. What changes is the compound."], "method": "Plane-wave PAW DFT in VASP 6.6.1, with static nuclei and a 600 eV cutoff, on a neutral periodic film of Hf12O28 with 14 Å of vacuum and a dipole correction. It was cut from the crystal's r²SCAN+rVV10 structure (indexed on a cell of 3.565, 3.565 and 5.157 Å at 90.0°, 90.0° and 90.0°), with a face of 5.042 × 5.042 Å at 90.0°. Energies are on a 2×2 k-mesh that is shifted off Γ. Levels are on a 2×2 one with Γ, which can miss a band's edge, and so are HSE06's energies, as differences from r²SCAN+rVV10's. One-shot HSE06 is HSE06's energy and levels on r²SCAN+rVV10's orbitals, without self-consistency. There is no vibrational energy, substrate or electrode. The learned potential PET-MAD, with an electrostatic term of ours, relaxed 399 arrangements of a face on 1 cut of the crystal, with the inside held, and then 40 whole films. It also relaxed 2 starts made from the forms that like films take at another thickness or strain, in a smaller cell or in a like compound. With steps from PET-MAD, r²SCAN+rVV10 relaxed 5 structures, and this is the lowest that keeps the phase. The others ended +0.00, +0.09, +0.18 and -0.28 eV from it. No larger cell was searched, and no other phase unless this film or a like one fell into it. Every atom was free, with no symmetry. The other functionals' values are single points on that structure and on its crystal's. By our own marks, a film keeps its phase if at most a twentieth of its middle layers' bonds break, as few are new, and as vectors they lie within 0.3 Å of the crystal's on average, and keep 40% of the differences between their lengths. A bond that moves by over 1.2 Å counts as broken.", "known_errors": ["We have no measured energy for this sort of ending.", "The crystals' ionisation energies in HSE06, one-shot or self-consistent, against 9 from photoemission on oxides and GaN: 7% off on average (our mark is 10%), and 3 are too large in size; the changes between them are 71% off (mark 50%), and 24 of 27 go the right way. This missed our marks.", "A search with twice the effort, from another seed, found a lower form, by over 0.02 J/m², in 3 of 34 films with an ending or moved ions that keep their phase. The largest gain was 0.09 J/m², or 8% of their mean surface energy.", "The records give the forms so found, but a film with no such start may have missed as much.", "In PBEsol, Quantum ESPRESSO's energies for each area differ from VASP's by 1.1% on average, in 82 of our bare films.", "On average over the 348 of our bare HfO2 films that had both, one-shot HSE06 differs from self-consistent HSE06 by 0.3% in the energy for each area, +0.05 eV (+0.6%) in the ionisation energy and +0.13 eV (+2.5%) in the gap.", "Another code, our DFT code, with its own PAW files, puts the polar, antipolar and tetragonal crystals' r²SCAN+rVV10 energies over the monoclinic's within 2.1 meV per cation of VASP's, and within 3.5%."], "doubts": ["Some of these results are doubtful; see the notes after them."], "thickness_at_the_crystal's_density_nm": 1.55, "r²SCAN+rVV10_phase": "Of the 48 bonds that its middle has as cut, it has broken 1, and it has made 0 new. As vectors they lie 0.07 Å from the crystal's, and have 109% of the differences between their lengths. The coordination there is 6.5. So it keeps its phase. It is only metastable, as another film that was found lies 0.28 eV a cell (24 meV per cation) lower in r²SCAN+rVV10, at the same lattice. Of the 48 bonds that that one's middle has as cut, it has broken 6, and it has made 0 new. As vectors they lie 0.47 Å from the crystal's, and have 128% of the differences between their lengths. The coordination there is 6.7. So it has left its phase, as it was cut. Of the compound's crystals that we calculated, each turned and strained to fit, the nearest to its middle is polar orthorhombic (Pca2₁), with the atoms a root-mean-square 0.07 Å off, and the next is rhombohedral (R3), at 0.28 Å.", "energies": {"about": "The film's energy over that of its crystal and the gases, for the area of its two faces, so it's their mean. The cell takes up 2 O2, as free molecules at 0 K.", "surface_energy_J_per_m2": {"r²SCAN+rVV10": 2.131, "r²SCAN": 2.005, "PBEsol": 1.726, "LDA": 1.583, "one-shot HSE06": 2.044, "HSE06": 2.033, "spread_as_percent_of_the_main_value": 26}, "the_compound's_usual_phase": "monoclinic (P2₁/c)", "the_film's_energy_over_that_phase's_crystal_and_the_gases_meV_per_cation": {"r²SCAN+rVV10": 691.3, "r²SCAN": 677.7, "PBEsol": 591.4, "LDA": 533.3, "one-shot HSE06": 695.9, "HSE06": 692.2}, "its_own_crystal's_part_of_that_meV_per_cation": {"r²SCAN+rVV10": 127.8, "r²SCAN": 147.5, "PBEsol": 134.8, "LDA": 114.6, "one-shot HSE06": 155.5, "HSE06": 154.7}, "coverage": "7.87 × (O added as a peroxide) per nm²", "energy_of_the_change_from_the_bare_film_eV": {"for": "each (O added as a peroxide)", "r²SCAN+rVV10": 0.283, "r²SCAN": 0.412, "PBEsol": 0.224, "LDA": -0.131, "one-shot HSE06": 0.564, "HSE06": 0.558, "methods_agree_on_the_sign": "no"}}, "r²SCAN+rVV10_stress": {"about": "The film's stress beyond its crystal's, as the mean of its two faces. It's positive where a face would shrink, and x is along the cell's first axis.", "surface_stress_N_per_m": {"xx": 1.09, "yy": 0.78, "xy": -4.86}}, "levels_eV": {"the_top's_vacuum_over_the_bottom's": {"r²SCAN+rVV10": 1.53, "r²SCAN": 1.54, "PBEsol": 1.42, "LDA": 1.4, "HSE06": 1.64}, "about_the_edges": "Against the vacuum beside each face. The film's own edges are its last filled and first empty levels, wherever in the film they lie. The crystal's edges are those of the bulk, placed by the mean potential at the middle layers' cations, so they leave out surface states and confinement.", "the_film's_own_edges": {"r²SCAN+rVV10": {"top": {"ionisation_energy": 7.78, "electron_affinity": 5.12}, "bottom": {"ionisation_energy": 6.24, "electron_affinity": 3.58}, "gap": 2.66}, "one-shot HSE06": {"top": {"ionisation_energy": 8.67, "electron_affinity": 4.49}, "bottom": {"ionisation_energy": 7.13, "electron_affinity": 2.95}, "gap": 4.18}, "HSE06": {"top": {"ionisation_energy": 8.73, "electron_affinity": 4.62}, "bottom": {"ionisation_energy": 7.09, "electron_affinity": 2.98}, "gap": 4.11}}, "the_crystal's_edges": {"r²SCAN+rVV10": {"top": {"ionisation_energy": 9.41, "electron_affinity": 4.24}, "bottom": {"ionisation_energy": 7.87, "electron_affinity": 2.7}, "gap": 5.17}, "one-shot HSE06": {"top": {"ionisation_energy": 10.12, "electron_affinity": 3.77}, "bottom": {"ionisation_energy": 8.59, "electron_affinity": 2.24}, "gap": 6.35}, "HSE06": {"top": {"ionisation_energy": 10.25, "electron_affinity": 4.0}, "bottom": {"ionisation_energy": 8.61, "electron_affinity": 2.36}, "gap": 6.25}}, "change_in_the_crystal's_ionisation_energy_from_the_bare_film_as_the_faces'_mean": {"r²SCAN+rVV10": 0.33, "one-shot HSE06": 0.34, "HSE06": 0.39, "methods_agree_on_the_sign": "yes"}, "a_triplet's_energy_over_this_state_in_r²SCAN+rVV10": "about 3.4. "}, "r²SCAN+rVV10_structure": {"about": "Coordinations are Hoppe's effective ones, with their weighted bond lengths. An anion's charge is Bader's, with its hydrogens'. A face's anions are those down to 1.2 Å under its outer layer of cations.", "space_group_within_0.05_A": "P1", "its_cut_leaves_two_like_faces": true, "the_crystal": {"coordination": 6.8, "bond_A": 2.143, "bader_charge_e": 2.67, "anions": ["8 O on 4 cations at 2.21 Å, -1.33 e"]}, "layers_of_cations_from_the_top": {"coordination": [6.6, 6.1, 6.5, 6.6, 6.7, 6.9], "bond_A": [2.092, 2.107, 2.131, 2.138, 2.138, 2.181], "bader_charge_e": [2.6, 2.66, 2.67, 2.67, 2.67, 2.64]}, "spacings_between_them_A": [2.628, 2.602, 2.586, 2.584, 2.573], "their_changes_from_the_crystal's_percent": [1.9, 0.9, 0.3, 0.2, -0.2], "each_face's_anions_and_any_foreign_ones_inside": {"top": ["1 O on 3 cations at 2.10 Å, -1.32 e", "1 O on 4 cations at 2.23 Å, -1.33 e", "1 O of a peroxide on 1 cation at 2.01 Å, -0.48 e", "3 O of a peroxide on 2 cations at 2.12 Å, -0.70 e"], "bottom": ["2 O on 4 cations at 2.21 Å, -1.30 e", "4 O of a peroxide on 2 cations at 2.27 Å, -0.68 e"]}, "cell_A": [[5.042, 0.0, 0.0], [0.0, 5.042, 0.0], [0.0, 0.0, 29.8]], "fractional_positions": {"O": "0.3903 0.5762 0.7649; 0.8993 0.2854 0.7373; 0.6884 0.0743 0.7369; 0.2612 0.7250 0.7288; 0.7516 0.6888 0.6697; 0.2759 0.2459 0.6672; 0.7759 0.1948 0.6480; 0.2220 0.7695 0.6418; 0.7541 0.7562 0.5794; 0.2478 0.2839 0.5784; 0.7416 0.2592 0.5613; 0.2692 0.7921 0.5568; 0.7463 0.7644 0.4911; 0.2439 0.2635 0.4909; 0.7438 0.2650 0.4739; 0.2448 0.7603 0.4722; 0.7411 0.7641 0.4041; 0.2449 0.2597 0.4040; 0.7444 0.2635 0.3868; 0.2412 0.7602 0.3861; 0.7664 0.7391 0.3180; 0.2199 0.2857 0.3180; 0.7281 0.2474 0.3001; 0.2580 0.7774 0.2998; 0.5978 0.6107 0.2351; 0.8944 0.9086 0.2351; 0.0911 0.1174 0.2351; 0.3891 0.4140 0.2351", "Hf": "0.5421 0.4325 0.7074; 0.0125 0.9690 0.6944; 0.9756 0.4936 0.6152; 0.4804 0.0099 0.6102; 0.4951 0.5139 0.5255; 0.9924 0.0152 0.5253; 0.4942 0.0136 0.4391; 0.9941 0.5127 0.4381; 0.4934 0.5121 0.3519; 0.9931 0.0125 0.3519; 0.9931 0.5125 0.2686; 0.4931 0.0128 0.2625"}}, "notes_on_the_results": {"doubts": ["The bare film that its change counts from is only metastable, 0.19 J/m² over one that has left the phase, in r²SCAN+rVV10.", "No barrier towards the lower film was calculated, so this one may only rest on a shoulder on the way there."]}, "run_times": ["a crystal's r²SCAN+rVV10 relaxation in VASP, with steps from PET-MAD, 6 runs (12 atoms): 264 to 519 s each on 8 vCPUs (AMD EPYC).", "a search of the faces with the learned potential PET-MAD, 5 runs (36 to 40 atoms): 180 to 396 s each on 16 vCPUs (AMD EPYC, Intel Xeon).", "a film's r²SCAN+rVV10 relaxation in VASP, with steps from PET-MAD, 7 runs (36 to 40 atoms): 485 to 1,573 s each on 16 vCPUs (AMD EPYC).", "relaxations with the learned potential PET-MAD, 4 runs (36 to 40 atoms): 40 to 88 s each on 8 vCPUs (AMD EPYC, Intel Xeon).", "a film's single points in VASP, in r²SCAN+rVV10, r²SCAN, PBEsol and the LDA, with Bader's charges by critic2, 2 runs (36 to 40 atoms): 438 to 533 s each on 16 vCPUs (AMD EPYC).", "a film's r²SCAN+rVV10 single point in VASP, as a triplet (40 atoms): 722 s on 16 vCPUs (AMD EPYC).", "a film's one-shot HSE06 single point in VASP, after one in r²SCAN+rVV10, 2 runs (36 to 40 atoms): 317 to 476 s each on 16 vCPUs (AMD EPYC).", "a film's HSE06 single point in VASP, after one in r²SCAN+rVV10, 2 runs (36 to 40 atoms): 1,336 to 3,169 s each on 32 vCPUs (AMD EPYC, Intel Xeon).", "a crystal's single points in VASP, in r²SCAN+rVV10, r²SCAN, PBEsol and the LDA, with Bader's charges by critic2, 2 runs (12 atoms): 239 to 288 s each on 8 vCPUs (AMD EPYC).", "a crystal's one-shot HSE06 single point in VASP, after one in r²SCAN+rVV10, 3 runs (12 atoms): 135 to 173 s each on 8 vCPUs (AMD EPYC).", "a crystal's HSE06 single point in VASP, after one in r²SCAN+rVV10 (12 atoms): 555 s on 16 vCPUs (AMD EPYC).", "a crystal's HSE06 single point in VASP, after one in r²SCAN+rVV10, 2 runs (12 atoms): 583 to 947 s each on 32 vCPUs (AMD EPYC).", "a crystal's r²SCAN+rVV10 relaxation in VASP, with steps from PET-MAD, 3 runs (12 to 24 atoms): 415 to 482 s each on 16 vCPUs (AMD EPYC).", "a crystal's single points in VASP, in r²SCAN+rVV10, r²SCAN, PBEsol and the LDA, with Bader's charges by critic2 (12 atoms): 176 s on 16 vCPUs (AMD EPYC).", "a molecule's r²SCAN+rVV10 relaxation in VASP, with steps from PET-MAD, and its single points in the other functionals (2 atoms): 832 s on 16 vCPUs (AMD EPYC)."]}